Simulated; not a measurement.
{"formula": "MgSn(AsO4)2", "space_group": "C2/m", "property": "orbital make-up of the electronic states", "method": {"name": "r²SCAN, with Löwdin's projections of the states", "program": "our DFT code", "known_error": "In our tests on 61 crystals, our DFT code and VASP agreed within 0.05 eV on a centre and 1 point on a share nine times in ten, but another choice of orbitals often changes a share by 10 to 60% of itself, and typically moves a centre by 0.1 eV, or by 0.3 for an early metal's d and 0.7 for a metal's p."}, "notes": ["Our DFT code projects the states on free atoms' orbitals, made orthogonal by Löwdin's method, and our own script averages over energy, so counts and shares are approximate.", "A shell's centre is the mean energy of the middle 80% of its filled states, over all its element's atoms, and its marks are the means around their 10% and 90% points. Its count includes its share of the bonds, so a formally empty shell has one too.", "What a shell has below the lowest energy that is counted, as in the 2s bands of N, O and F, is left out, so its count can be short.", "Energies are from the valence-band top, and states are counted down to −12 eV, or −17 for Sn 5s and As 4s. A shell may have gaps between its marks, so its centre is a mean and needn't be a level. Weight in a distant band can pull a mark far out, and the centre too.", "The shares of the highest filled and the lowest empty state are means over any states that are degenerate with them. Those within 0.3 eV can differ, since a flatter band nearby can outweigh that state.", "The rest of the states lies in shells that aren't named, such as most elements' outer s, or in no orbital, as between the atoms. Most metals' empty p shells aren't projected on, so their neighbours' counts and shares take in part of that weight.", "These states are calculated without spin–orbit coupling, which would split Sn 5p.", "The remaining notes are on the crystal's structure and ground state.", "The gap in r²SCAN is typically 20 to 30% too narrow, by our tests."], "structure": {"cell": {"a": 8.145, "b": 5.498, "c": 6.575, "beta": 91.11}, "sites": [["Mg", "2a", 0, 0, 0], ["Sn", "2c", 0, 0, 0.5], ["As", "4i", 0.35, 0, 0.2505], ["O", "4i", 0.2416, 0, 0.0391], ["O", "4i", 0.246, 0, 0.4702], ["O", "8j", 0.0246, 0.2474, 0.7403]], "relaxed_in": "r²SCAN", "starting_structure": "a calculated one, made by putting other elements into a structure from the Materials Project or the Crystallography Open Database and relaxing it with the learned potential PET-OMat"}, "values": {"filled_shells": {"Sn 5s": {"electrons_per_atom": 0.6, "centre_eV": -7.77, "lower_mark_eV": -10.0, "upper_mark_eV": -4.3}, "Sn 5p": {"electrons_per_atom": 0.9, "centre_eV": -5.28, "lower_mark_eV": -8.6, "upper_mark_eV": -2.9}, "As 4s": {"electrons_per_atom": 0.5, "centre_eV": -9.04, "lower_mark_eV": -9.9, "upper_mark_eV": -6.8}, "As 4p": {"electrons_per_atom": 1.2, "centre_eV": -5.12, "lower_mark_eV": -6.8, "upper_mark_eV": -2.8}, "O 2p": {"electrons_per_atom": 5.0, "centre_eV": -2.93, "lower_mark_eV": -6.6, "upper_mark_eV": -1.0}}, "shares_within_0.3_eV_of_the_valence_band_top_percent": {"O 2p": 97, "As 4p": 1, "the rest": 2}, "shares_within_0.3_eV_of_the_conduction_band_bottom_percent": {"Sn 5s": 27, "O 2p": 20, "As 4s": 15, "As 4p": 4, "the rest": 34}, "shares_of_the_highest_filled_state_percent": {"O 2p": 97, "As 4p": 1, "the rest": 2}, "shares_of_the_lowest_empty_state_percent": {"Sn 5s": 27, "O 2p": 17, "As 4s": 15, "As 4p": 4, "the rest": 37}}, "ground_state": {"method": "r²SCAN", "program": "our DFT code", "energy_above_hull_meV_per_atom": 31, "magnetic_order": "none"}, "run_times": {"this_property": ["Our DFT code, r²SCAN single point with density of states (12 atoms, 144 k-points, 1,296-point k-mesh for the density of states): 20 s on 16 vCPUs (AMD EPYC)."]}}